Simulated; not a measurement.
{"formula": "C13H12N4O", "space_group": "P-1", "property": "refractive index and optical absorption", "method": {"name": "r²SCAN+rVV10 by independent particles, moved to HSE06's gap, without excitons, local fields, phonons or spin–orbit coupling", "program": "dft", "known_error": "In our tests on three crystals of molecules or rare-gas atoms the refractive index was 6 to 9% too high, partly because their relaxed cells are denser than the measured ones."}, "notes": ["Local fields, which are strong in a molecule or a molecular ion, would lower the index most along its bonds, and can halve the birefringence, though they hardly changed a carbonate's.", "The onsets rest on HSE06's gap, which is too narrow in such crystals, and leave out excitons, which lower a real edge and so take back much of that error, or reverse it. In our two tests, that gap lay 0.3 and 0.4 eV above the measured edge of absorption.", "Coordinates of k are in the reciprocal axes of the conventional cell.", "The remaining notes are on the crystal's structure and ground state.", "In a crystal of molecules, the gap in r²SCAN+rVV10 was typically 35 to 45% narrower than by G₀W₀ in our tests."], "structure": {"cell": {"a": 7.047, "b": 7.467, "c": 11.097, "alpha": 74.8, "beta": 84.12, "gamma": 85.38}, "sites": [["C", "2i", 0.03, 0.2427, 0.1665], ["C", "2i", 0.1356, 0.6714, 0.2398], ["C", "2i", 0.1449, 0.5072, 0.1853], ["C", "2i", 0.1547, 0.8037, 0.4169], ["C", "2i", 0.1451, 0.2541, 0.0553], ["C", "2i", 0.2607, 0.451, 0.5428], ["C", "2i", 0.2598, 0.5193, 0.0737], ["C", "2i", 0.3221, 0.2713, 0.621], ["C", "2i", 0.3245, 0.1059, 0.5834], ["C", "2i", 0.3803, 0.2649, 0.7391], ["C", "2i", 0.3863, 0.9392, 0.6619], ["C", "2i", 0.444, 0.0978, 0.8166], ["C", "2i", 0.4476, 0.9345, 0.7782], ["H", "2i", 0.0581, 0.7779, 0.5024], ["H", "2i", 0.0644, 0.8705, 0.7984], ["H", "2i", 0.1028, 0.9239, 0.3474], ["H", "2i", 0.1407, 0.1506, 0.0031], ["H", "2i", 0.2445, 0.5644, 0.5885], ["H", "2i", 0.2972, 0.8268, 0.4383], ["H", "2i", 0.2788, 0.1115, 0.4921], ["H", "2i", 0.3522, 0.6342, 0.0373], ["H", "2i", 0.3744, 0.3913, 0.7706], ["H", "2i", 0.3886, 0.8111, 0.633], ["H", "2i", 0.492, 0.096, 0.9066], ["H", "2i", 0.4968, 0.8034, 0.8383], ["O", "2i", 0.1032, 0.8262, 0.1709], ["N", "2i", 0.0297, 0.3676, 0.233], ["N", "2i", 0.1657, 0.645, 0.3633], ["N", "2i", 0.2243, 0.4716, 0.4286], ["N", "2i", 0.2623, 0.392, 0.0089]], "relaxed_in": "r²SCAN+rVV10", "starting_structure": "a measured one from the Crystallography Open Database"}, "values": {"refractive_index_at_long_wavelengths": 1.84, "electronic_permittivity": 3.39, "refractive_index_at_589_nm": 1.92, "refractive_index_at_589_nm_by_polarisation": {"at 17° from a": 1.63, "at 27° from b": 1.94, "at 44° from c": 2.16}, "birefringence_at_long_wavelengths": 0.429, "birefringence_at_589_nm": 0.538, "abbe_number": 13, "onset_of_direct_absorption_at_1_per_μm_eV": 3.69, "onset_above_band_gap_eV": 0.09, "onset_of_direct_absorption_at_10_per_μm_eV": 3.89, "direct_absorption_at_589_nm_per_μm": 0, "efficiency_of_an_ideal_solar_cell_0.5_μm_thick_by_direct_absorption_percent": 0.6}, "ground_state": {"method": "r²SCAN+rVV10", "program": "dft", "energy_above_hull_meV_per_atom": 264, "magnetic_order": "none"}, "notes_on_the_results": {"notes": ["Every transition is moved up by 0.84 eV, which makes the least direct gap 3.61 eV, as in HSE06. That is also its band gap, to within 0.02 eV.", "The transition across r²SCAN+rVV10's least direct gap, at a point near k = (0.44, 0.5, 0.18), is weak: its Kane energy 2|p|²/m is 0.01 eV, as a mean over polarisations. The first transition at that point whose mean Kane energy is 1 eV or more lies 0.53 eV higher.", "Some polarisation reaches 1 per μm at 3.64 eV, and at 3.92 eV all of them do, a spread of 0.28 eV. The first polarisation lies at 37° from c and the last at 35° from b, 79° apart.", "Up to 11 eV, the mean ε₂, smoothed by 0.1 eV, has 6 peaks, of which the lowest in energy and the most prominent are 7.1 at 4.1 eV, 2.3 at 5.8 eV, 3.5 at 6.3 eV and 1.8 at 7.7 eV.", "The remaining notes are on the crystal's structure and ground state.", "Its volume ends 7% smaller than in the measured structure from which it began. The calculation leaves out thermal and zero-point expansion."]}, "run_times": {"this_property": ["HSE06 single point with band energies (60 atoms, 18 k-points, bands at 7 k-points): 53 s on 32 vCPUs (Intel Xeon).", "r²SCAN+rVV10 single point with independent-particle optics (60 atoms, 36 k-points, 18-point k-mesh for the optics, 230 bands, k·p interpolation between the k-points): 50 s on 16 vCPUs (Intel Xeon).", "r²SCAN+rVV10 single point with independent-particle optics (60 atoms, 36 k-points, 1 k-point for the optics, 83 empty bands): 39 s on 16 vCPUs (Intel Xeon).", "Together these used 52 vCPU-minutes."]}}